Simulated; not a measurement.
{"formula": "(H3O)Cl·5H2O", "space_group": "Pbcm", "property": "orbital make-up of the electronic states", "method": {"name": "r²SCAN+rVV10, with Löwdin's projections of the states", "program": "our DFT code", "known_error": "In our tests on 61 crystals, our DFT code and VASP agreed within 0.05 eV on a centre and 1 point on a share nine times in ten, but another choice of orbitals often changes a share by 10 to 60% of itself, and typically moves a centre by 0.1 eV, or by 0.3 for an early metal's d and 0.7 for a metal's p."}, "notes": ["Our DFT code projects the states on free atoms' orbitals, made orthogonal by Löwdin's method, and our own script averages over energy, so counts and shares are approximate.", "A shell's centre is the mean energy of the middle 80% of its filled states, over all its element's atoms, and its marks are the means around their 10% and 90% points. Its count includes its share of the bonds, so a formally empty shell has one too.", "What a shell has below the lowest energy that is counted, as in the 2s bands of N, O and F, is left out, so its count can be short.", "Energies are from the valence-band top, and states are counted down to −12 eV. A shell may have gaps between its marks, so its centre is a mean and needn't be a level. Weight in a distant band can pull a mark far out, and the centre too.", "The shares of the highest filled and the lowest empty state are means over any states that are degenerate with them. Those within 0.3 eV can differ, since a flatter band nearby can outweigh that state.", "The rest of the states lies in shells that aren't named, such as most elements' outer s, or in no orbital, as between the atoms.", "The remaining notes are on the crystal's structure and ground state.", "In a crystal of molecules, the gap in r²SCAN+rVV10 was typically 35 to 45% narrower than by G₀W₀ in our tests."], "values": {"filled_shells": {"O 2p": {"electrons_per_atom": 5.0, "centre_eV": -3.49, "lower_mark_eV": -7.1, "upper_mark_eV": -0.8}, "H 1s": {"electrons_per_atom": 0.4, "centre_eV": -6.43, "lower_mark_eV": -7.5, "upper_mark_eV": -3.3}, "Cl 3p": {"electrons_per_atom": 5.6, "centre_eV": -0.3, "lower_mark_eV": -1.6, "upper_mark_eV": -0.1}}, "shares_within_0.3_eV_of_the_valence_band_top_percent": {"Cl 3p": 79, "O 2p": 20, "H 1s": 1, "the rest": 1}, "shares_within_0.3_eV_of_the_conduction_band_bottom_percent": {"H 1s": 63, "O 2p": 3, "Cl 3p": 1, "the rest": 33}, "shares_of_the_highest_filled_state_percent": {"Cl 3p": 87, "O 2p": 12, "H 1s": 1}, "shares_of_the_lowest_empty_state_percent": {"H 1s": 64, "O 2p": 2, "the rest": 34}}, "structure": {"cell": {"a": 6.017, "b": 6.244, "c": 18.013}, "sites": [["O", "4d", 0.0779, 0.0684, 0.25], ["O", "4d", 0.4087, 0.3185, 0.25], ["O", "8e", 0.136, 0.6314, 0.6143], ["O", "8e", 0.4148, 0.5321, 0.1319], ["H", "4d", 0.2741, 0.2153, 0.25], ["H", "8e", 0.0161, 0.6707, 0.5802], ["H", "8e", 0.0845, 0.5241, 0.7062], ["H", "8e", 0.2176, 0.5203, 0.5878], ["H", "8e", 0.312, 0.6547, 0.1281], ["H", "8e", 0.3803, 0.0577, 0.5891], ["H", "8e", 0.4044, 0.0881, 0.7025], ["Cl", "4c", 0.2421, 0.25, 0]], "relaxed_in": "r²SCAN+rVV10", "starting_structure": "a calculated one from the Materials Project"}, "ground_state": {"method": "r²SCAN+rVV10", "program": "our DFT code", "energy_above_hull_meV_per_atom": 2, "magnetic_order": "none"}, "run_times": {"this_property": ["Our DFT code, r²SCAN+rVV10 single point with density of states (80 atoms, 48 k-points, 243-point k-mesh for the density of states): 59 s on 16 vCPUs (Intel Xeon)."]}}